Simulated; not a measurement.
{"formula": "GaSnGe2", "space_group": "I-42d", "property": "Bader charges", "method": {"name": "r²SCAN, with Bader's analysis of the density", "program": "our DFT code", "known_error": "In our tests on over 100 crystals, our DFT code's and VASP's mean charges of an element differed by 0.01 e in the median, and by about 0.3 e at most, in perchlorates, where our DFT code's match a calculation with all the electrons."}, "notes": ["A Bader charge is not an oxidation state: in a salt it's usually smaller, and in an alloy it also counts how the atoms share the space.", "Our own script averages the atoms' charges, and gives any maximum of the density on a bond between two like atoms of a non-metal or metalloid to those atoms.", "Electrons between the atoms, as in an electride, count as an atom's unless the density has a maximum there.", "The values leave out spin–orbit coupling.", "The remaining notes are on the crystal's structure and ground state.", "r²SCAN puts grey tin, the reference for Sn, about 0.1 eV per atom too far below white tin, the metal (against the real difference in Mehl et al., arXiv:2010.07168). So a metal's formation energy can be about 0.1 eV too high for each Sn atom, as our fit to measured intermetallics also finds, with a wide scatter. That changes its energy above the hull only where elemental Sn is a competing phase."], "structure": {"cell": {"a": 5.91, "c": 11.824}, "sites": [["Ga", "4a", 0, 0, 0], ["Sn", "4b", 0, 0, 0.5], ["Ge", "8d", 0.2239, 0.25, 0.125]], "relaxed_in": "r²SCAN", "starting_structure": "a calculated one from the Alexandria database"}, "values": {"mean_charges_e": {"Ga": 0.31, "Sn": 0.33, "Ge": -0.32}, "mean_basin_volumes_Å3": {"Ga": 20.4, "Sn": 28.9, "Ge": 27.0}}, "ground_state": {"method": "r²SCAN", "program": "our DFT code", "energy_above_hull_meV_per_atom": 91, "magnetic_order": "none"}, "run_times": {"this_property": ["Our DFT code, r²SCAN single point with Bader charges (8 atoms, 432 k-points): 38 s on 4 vCPUs (Intel Xeon)."]}}